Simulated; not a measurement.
{"formula": "BaSe2O5", "space_group": "P2_1/c", "property": "orbital make-up of the electronic states", "method": {"name": "r²SCAN, with Löwdin's projections of the states", "program": "our DFT code", "known_error": "In our tests on 61 crystals, our DFT code and VASP agreed within 0.05 eV on a centre and 1 point on a share nine times in ten, but another choice of orbitals often changes a share by 10 to 60% of itself, and typically moves a centre by 0.1 eV, or by 0.3 for an early metal's d and 0.7 for a metal's p."}, "notes": ["Our DFT code projects the states on free atoms' orbitals, made orthogonal by Löwdin's method, and our own script averages over energy, so counts and shares are approximate.", "A shell's centre is the mean energy of the middle 80% of its filled states, over all its element's atoms, and its marks are the means around their 10% and 90% points. Its count includes its share of the bonds, so a formally empty shell has one too.", "What a shell has below the lowest energy that is counted, as in the 2s bands of N, O and F, is left out, so its count can be short.", "Energies are from the valence-band top, and states are counted down to −12 eV, or −17 for Ba 5p. A shell may have gaps between its marks, so its centre is a mean and needn't be a level. Weight in a distant band can pull a mark far out, and the centre too.", "The shares of the highest filled and the lowest empty state are means over any states that are degenerate with them. Those within 0.3 eV can differ, since a flatter band nearby can outweigh that state.", "The rest of the states lies in shells that aren't named, such as most elements' outer s, or in no orbital, as between the atoms. Most metals' empty p shells aren't projected on, so their neighbours' counts and shares take in part of that weight.", "The empty d shell of Ba is projected on for the shares, and not for the counts.", "The d shell of Ba is wide enough to take in part of the neighbours' states, so its weight in the filled states can be too high.", "These states are calculated without spin–orbit coupling, which would split Ba 5p and Se 4p.", "The remaining notes are on the crystal's structure and ground state.", "The gap in r²SCAN is typically 20 to 30% too narrow, by our tests."], "values": {"filled_shells": {"Ba 5p": {"electrons_per_atom": 6.0, "centre_eV": -10.39, "lower_mark_eV": -10.8, "upper_mark_eV": -9.3}, "Se 4p": {"electrons_per_atom": 2.1, "centre_eV": -4.68, "lower_mark_eV": -7.3, "upper_mark_eV": -1.5}, "O 2p": {"electrons_per_atom": 4.9, "centre_eV": -2.49, "lower_mark_eV": -6.3, "upper_mark_eV": -0.6}}, "shares_within_0.3_eV_of_the_valence_band_top_percent": {"O 2p": 75, "Se 4p": 12, "Ba 5d": 2, "the rest": 12}, "shares_within_0.3_eV_of_the_conduction_band_bottom_percent": {"Se 4p": 53, "O 2p": 30, "Ba 5d": 2, "the rest": 15}, "shares_of_the_highest_filled_state_percent": {"O 2p": 77, "Se 4p": 11, "Ba 5d": 1, "the rest": 11}, "shares_of_the_lowest_empty_state_percent": {"Se 4p": 53, "O 2p": 29, "Ba 5d": 3, "the rest": 15}}, "structure": {"cell": {"a": 4.577, "b": 11.756, "c": 9.786, "beta": 92.48}, "sites": [["Ba", "4e", 0.2434, 0.1692, 0.4619], ["Se", "4e", 0.1852, 0.6053, 0.7436], ["Se", "4e", 0.2688, 0.5808, 0.355], ["O", "4e", 0.1169, 0.0358, 0.1578], ["O", "4e", 0.1554, 0.1566, 0.7584], ["O", "4e", 0.2335, 0.6913, 0.4598], ["O", "4e", 0.2404, 0.5585, 0.9043], ["O", "4e", 0.2887, 0.6388, 0.2001]], "relaxed_in": "r²SCAN", "starting_structure": "a calculated one from the Materials Project"}, "ground_state": {"method": "r²SCAN", "program": "our DFT code", "energy_above_hull_meV_per_atom": 0, "magnetic_order": "none"}, "notes_on_the_results": {"notes": ["The highest energy at which Ba 5p holds most of the states is −10.05 eV, and the next band begins 0.10 eV above that."]}, "run_times": {"this_property": ["Our DFT code, r²SCAN single point with density of states, 2 runs (32 atoms, 54 k-points, 360-point k-mesh for the density of states): 60 to 83 s each on 16 vCPUs (AMD EPYC).", "Of these, the runs added for the analysis of the shells (methods run: r²SCAN) used 16 vCPU-minutes.", "Of these, the runs added for the analysis of the band edges (methods run: r²SCAN) used 22 vCPU-minutes.", "A calculation may also rest on runs that weren't added for it."]}}